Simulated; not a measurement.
{"formula": "Al2GeSe", "space_group": "I-42d", "property": "surface energy and band edges", "of": {"face": "(1 0 1)", "terminations": ["half a plane of Al, with Ge at 0.55 Å beneath it as cut", "half a plane of Al, with Se at 0.73 Å beneath it as cut"]}, "method": {"name": "r²SCAN on a slab, with HSE06 for the band edges that are marked so", "program": "dft", "known_error": "In our tests on ten faces, ionisation energies were on average 0.4 eV off in HSE06 and 0.8 in r²SCAN, and up to 1.1 and 1.7 too low (MgO), and seven faces' affinities 0.3 and 0.4 eV off on average, and up to 0.9 and 1.2; the surface energy is untested."}, "notes": ["The band edges are the crystal's own, and leave out the face's states in the gap, which either side may hold.", "The cut leaves half of one plane on each side, and a face that ends in a whole plane can have very different values.", "The cut breaks 5.4 Al–Ge (2.43 Å) and 5.4 Al–Se (2.55 Å) bonds per nm², for the two new faces together.", "The slab's two sides differ, so its energy and stress are their means, and any pair of numbers is in the order of the terminations.", "The slab is bare and stoichiometric. A learned potential (PET-OMat) chose its cut and starting positions, from which r²SCAN relaxed it, with its middle held. A reconstruction may have been missed.", "The remaining notes are on the crystal's structure and ground state.", "The gap in r²SCAN is typically 20 to 30% too narrow, by our tests."], "caution": "Some of these results are doubtful; see the notes after them.", "structure": {"cell": {"a": 5.723, "c": 11.576}, "sites": [["Al", "8d", 0.2317, 0.25, 0.125], ["Ge", "4a", 0, 0, 0], ["Se", "4b", 0, 0, 0.5]], "relaxed_in": "r²SCAN", "starting_structure": "a calculated one from the Alexandria database", "slab": {"atoms": 64, "thickness_A": 20.5, "surface_cell": {"a": 7.06, "b": 10.74, "gamma": 103.0}}}, "values": {"mean_surface_energy_J_per_m2": 0.9, "ionisation_energy_eV": [5.19, 5.14], "electron_affinity_eV": [3.65, 3.6], "ionisation_energy_hse06_eV": [5.32, 5.33], "electron_affinity_hse06_eV": [3.52, 3.52], "filled_surface_states_above_valence_top_eV": 0.28, "empty_surface_states_below_conduction_bottom_eV": 0.25, "mean_tensile_surface_stress_averaged_over_directions_N_per_m": 1.1, "outer_atoms_move_out_from_slab_middle_A": [{"Al": -0.75}, {"Al": -1.07}]}, "ground_state": {"method": "r²SCAN", "program": "dft", "energy_above_hull_meV_per_atom": 13, "magnetic_order": "none"}, "notes_on_the_results": {"notes": ["Relaxing moves Al atoms by up to 1.4 Å, so the values are of a face that has rearranged, and may no longer end as it was cut.", "Another cut of this face gives 0.93 J/m², as the mean of its two sides.", "Another cut of this face gives 0.93 J/m².", "Another cut of this face, which the learned potential puts about as low or lower, wasn't calculated to the end or failed a check."]}, "run_times": {"this_property": ["The learned potential PET-OMat, first guess at the structure, which DFT may not use (8 atoms): 10 s on 4 vCPUs (AMD EPYC).", "The learned potential PET-OMat, screening and relaxations of candidate slabs, 3 runs (at most 128 atoms): from 77 s (1 face) to 5.5 min (13 faces) on 16 vCPUs (AMD EPYC), summing to 8.2 min.", "r²SCAN relaxation in a fixed cell, 11 runs (cell with vacuum): from 18 s (24 atoms, 9 k-points, 6 steps) to 2.6 min (64 atoms, 21 k-points, 6 steps) on 16 vCPUs (AMD EPYC), summing to 12 min.", "r²SCAN single point, 10 runs: from 12 s (8 atoms, 54 k-points) to 1.9 min (8 atoms, 1,040 k-points) on 4 vCPUs, summing to 6.8 min.", "r²SCAN single point, 18 runs: from 15 s (40 atoms, 9 k-points, cell with vacuum) to 3.9 min (64 atoms, 50 k-points, cell with vacuum) on 16 vCPUs (AMD EPYC), summing to 18 min.", "r²SCAN single point with band energies, 4 runs (cell with vacuum): from 42 s (40 atoms, 9 k-points, bands at 20 k-points) to 2.0 min (64 atoms, 15 k-points, bands at 18 k-points) on 16 vCPUs (AMD EPYC), summing to 4.9 min.", "r²SCAN single point with band energies (8 atoms, 75 k-points, bands at 1 k-point): 12 s on 4 vCPUs (Intel Xeon).", "HSE06 single point with band energies (8 atoms, 75 k-points, bands at 6 k-points): 26 s on 16 vCPUs (AMD EPYC).", "HSE06 single point, 5 runs (cell with vacuum): from 2.2 min (24 atoms, 4 k-points) to 72 min (48 atoms, 6 k-points) on 16 vCPUs (AMD EPYC), summing to 2.5 h.", "Together these used 52 vCPU-hours.", "These runs were for 6 cuts of its faces together."]}}